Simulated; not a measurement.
{"formula": "ScTaCo2", "space_group": "P4/mmm", "property": "magnetic moments under pressure", "method": {"name": "r²SCAN, from cells of slightly less and more volume with the shape and atoms relaxed, at 0 K", "program": "dft", "known_error": "In our tests of r²SCAN on three strongly magnetic metals, the net moment's fall with pressure was within 12% of the measured one in two of them, but three times too small in YFe₂, and in 29 crystals whose d ln m/d ln V was 1 or more, another meta-GGA found no magnetic order in half, and typically differed by a factor of two in the rest."}, "notes": ["The values leave out spin–orbit coupling.", "The remaining notes are on the crystal's structure and ground state.", "r²SCAN can give a metal moments that are too large, or that the real one lacks, and can choose the wrong order."], "caution": "The crystal's structure or ground state is in some doubt; see the notes after the results.", "values": {"log_moment_slope_with_log_volume": 1.19, "hydrostatic_bulk_modulus_GPa": 148}, "structure": {"cell": {"a": 3.084, "c": 6.339}, "sites": [["Sc", "1a", 0, 0, 0], ["Ta", "1b", 0, 0, 0.5], ["Co", "2h", 0.5, 0.5, 0.2716]], "relaxed_in": "r²SCAN", "starting_structure": "a calculated one from the Alexandria database"}, "ground_state": {"method": "r²SCAN", "program": "dft", "energy_above_hull_meV_per_atom": 0, "magnetic_order": "ferromagnetic", "kind_of_order_is_decided_in_this_method": false}, "notes_on_the_results": {"notes": ["With 2% less and more volume (steps of 0.02 in ln V), and the shape and atoms relaxed, in the same magnetic order, the pressure changes by +3.08 and −2.84 GPa, which is a bulk modulus of 148 GPa. Each 1% of volume changes a by 0.32% and c by 0.35%.", "The integral of the spin density's size, which is 0.90 μB per atom, changes by −2.34% when squeezed and by +2.41% when stretched, so d ln m/d ln V is 1.19. The net moment changes by +0.002 and −0.001 μB per formula unit.", "The remaining notes are on the crystal's structure and ground state.", "The magnetic order is undecided, since the lowest states are too close to rank with confidence."]}, "run_times": {"this_property": ["r²SCAN relaxation in a fixed cell, 5 runs (4 atoms, 3,388 k-points, spin-polarised): from 10 s (1 step) to 24 s (3 steps) on 16 vCPUs, summing to 86 s."]}}